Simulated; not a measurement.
{"series": "Dopants on 1.56% of the Zn sites of cubic ZnS (4.0×10²⁰ cm⁻³)", "what_changes": "the dopant", "about": "These values are gathered from the members' own records, and the series may have further members that aren't given here. A pair of members is compared in the methods that have both. The methods disagree on it if two put it in opposite orders, each by more than any stated margin, and it's otherwise too close to tell if one is within that margin. Signs are counted likewise. A percentage is null where the mean size is within the margin. Agreement between methods doesn't show that they're right.", "quantities": [{"quantity": "free electrons for each dopant, with holes negative", "methods_and_checks": ["Plane-wave PAW calculations in VASP 6.6.1 (our patched build) of ordered supercells with the undoped lattice, on r²SCAN's structures (with rVV10 in a layered host), with no spin–orbit coupling. Our own script unfolds their bands onto the host's."], "members": [{"member": "Al", "r²SCAN": 1.0, "TASK": 1.0, "LAK": 1.0}, {"member": "Ga", "note": "In r²SCAN, TASK and LAK it has a moment. In r²SCAN, TASK and LAK a band edge isn't well defined.", "r²SCAN": 0.0, "TASK": 0.0, "LAK": 0.0}, {"member": "In", "note": "In r²SCAN, TASK and LAK it has a moment. In r²SCAN its carriers are neither clearly free nor clearly bound. In r²SCAN and LAK a band edge isn't well defined. In TASK other states lie between the host's edges, so the cell's own gap is narrower.", "TASK": 0.0, "LAK": 0.0}], "agreement": {"margin": 0.15, "all methods": {"on_each_member's_sign": {"agree": 1, "disagree": 0, "too_close_to_tell": 2}, "on_each_pair's_order": {"agree": 2, "disagree": 0, "too_close_to_tell": 1}}, "LAK against TASK": {"on_each_member's_sign": {"agree": 1, "disagree": 0, "too_close_to_tell": 2}, "on_each_pair's_order": {"agree": 2, "disagree": 0, "too_close_to_tell": 1}, "mean_difference": 0.0, "mean_absolute_difference_as_percent_of_the_mean_size": 0.0, "mean_absolute_difference_in_changes_between_members_as_percent_of_their_mean_size": 0.0}, "r²SCAN against TASK": {"on_each_member's_sign": {"agree": 1, "disagree": 0, "too_close_to_tell": 1}, "on_each_pair's_order": {"agree": 1, "disagree": 0}, "mean_difference": 0.0, "mean_absolute_difference_as_percent_of_the_mean_size": 0.0, "mean_absolute_difference_in_changes_between_members_as_percent_of_their_mean_size": 0.0}}}, {"quantity": "the change in the gap between the host's band edges, at the undoped lattice, in eV", "methods_and_checks": ["Plane-wave PAW calculations in VASP 6.6.1 (our patched build) of ordered supercells with the undoped lattice, on r²SCAN's structures (with rVV10 in a layered host), with no spin–orbit coupling. Our own script unfolds their bands onto the host's. None of these functionals has the carriers' dynamical screening, which narrows a real doped crystal's gap, and only the hybrid has part of their exchange. The gap's narrowing by carriers missed our check: for Si in β-Ga₂O₃ and Zn in GaAs, HSE06 gave only about 12% of that inferred from measurements, and the meta-GGAs about 5%. For 11 isovalent dopants in tetrahedral hosts and In₂O₃, HSE06's change of gap, with the lattice free, always had the measured sign, and a median error of 0.02 eV, or 18% (15 to 34% in the meta-GGAs). It missed our check on the differences between one host's dopants. The array's shape matters. For 147 dopants in two shapes of cell, scaled to one concentration, r²SCAN's change of gap differed by a median of 0.012 eV (28% of it), and for one in ten by over 0.04 eV, or more than its own size. The edges are the host's own, at Γ and at Γ, and each is the mean of any states that the dopant splits, at one k-point of the cell. Its own states, a split-off one or another valley may lie further into the gap."], "members": [{"member": "Al", "r²SCAN": -0.012, "TASK": -0.029, "LAK": -0.009}, {"member": "Ga", "note": "In r²SCAN, TASK and LAK it has a moment. In r²SCAN, TASK and LAK a band edge isn't well defined."}, {"member": "In", "note": "In r²SCAN, TASK and LAK it has a moment. In r²SCAN its carriers are neither clearly free nor clearly bound. In r²SCAN and LAK a band edge isn't well defined. In TASK other states lie between the host's edges, so the cell's own gap is narrower.", "TASK": -0.089}]}, {"quantity": "the change in the gap once the lattice is free, in eV", "methods_and_checks": ["Plane-wave PAW calculations in VASP 6.6.1 (our patched build) of ordered supercells with the undoped lattice, on r²SCAN's structures (with rVV10 in a layered host), with no spin–orbit coupling. Our own script unfolds their bands onto the host's. None of these functionals has the carriers' dynamical screening, which narrows a real doped crystal's gap, and only the hybrid has part of their exchange. The gap's narrowing by carriers missed our check: for Si in β-Ga₂O₃ and Zn in GaAs, HSE06 gave only about 12% of that inferred from measurements, and the meta-GGAs about 5%. For 11 isovalent dopants in tetrahedral hosts and In₂O₃, HSE06's change of gap, with the lattice free, always had the measured sign, and a median error of 0.02 eV, or 18% (15 to 34% in the meta-GGAs). It missed our check on the differences between one host's dopants. The array's shape matters. For 147 dopants in two shapes of cell, scaled to one concentration, r²SCAN's change of gap differed by a median of 0.012 eV (28% of it), and for one in ten by over 0.04 eV, or more than its own size. The edges are the host's own, at Γ and at Γ, and each is the mean of any states that the dopant splits, at one k-point of the cell. Its own states, a split-off one or another valley may lie further into the gap. To that is added the undoped host's change of gap, in r²SCAN, under the strain that would free the doped cell."], "members": [{"member": "Al", "r²SCAN": -0.033, "TASK": -0.05, "LAK": -0.03}, {"member": "Ga", "note": "In r²SCAN, TASK and LAK it has a moment. In r²SCAN, TASK and LAK a band edge isn't well defined."}, {"member": "In", "note": "In r²SCAN, TASK and LAK it has a moment. In r²SCAN its carriers are neither clearly free nor clearly bound. In r²SCAN and LAK a band edge isn't well defined. In TASK other states lie between the host's edges, so the cell's own gap is narrower.", "TASK": -0.123}]}, {"quantity": "the lattice's mean linear strain over the dopants' density, in Å³", "methods_and_checks": ["r²SCAN in VASP 6.6.1 (our patched build): the stress of an ordered supercell, relaxed at the undoped lattice, over the host's stiffness. Against measured lattices, for 17 dopants in Si, Ge, diamond, GaAs, GaSb and two oxides, the median error in the strain over the dopants' density was 0.25 Å³, or 9%, with every sign right, which passed our check. In those oxides, Nb's in SrTiO₃ was 1% too large, and Sn's in In₂O₃ 37% too small. It has no layered host."], "members": [{"member": "Al", "r²SCAN": 3.81}, {"member": "Ga", "note": "In r²SCAN, TASK and LAK it has a moment. In r²SCAN, TASK and LAK a band edge isn't well defined.", "r²SCAN": 3.12}, {"member": "In", "note": "In r²SCAN, TASK and LAK it has a moment. In r²SCAN its carriers are neither clearly free nor clearly bound. In r²SCAN and LAK a band edge isn't well defined. In TASK other states lie between the host's edges, so the cell's own gap is narrower.", "r²SCAN": 6.08}]}, {"quantity": "the scattering potential for electrons, in eV Å³", "methods_and_checks": ["Plane-wave PAW calculations in VASP 6.6.1 (our patched build) of ordered supercells with the undoped lattice, on r²SCAN's structures (with rVV10 in a layered host), with no spin–orbit coupling. Our own script unfolds their bands onto the host's. The array folds host states near the conduction edge onto each other, and the dopant's self-consistent potential mixes them. The scattering potential is the root-mean-square matrix element between those that first become nearly level, about 0.81 eV from the edge and 0.51 Å⁻¹ apart, times the cell's volume. Where a second band is nearly level at the same wavevector, the mean includes the element with it too, which may be zero by symmetry. In the Born approximation the rate of scattering between them goes as its square. It isn't a mobility, and says nothing of scattering between other states. It's left out where the dopant mixes them strongly with further levels. It hasn't been checked against measurements."], "members": [{"member": "Al", "r²SCAN": 73.0, "TASK": 79.0, "LAK": 84.0}, {"member": "In", "note": "In r²SCAN, TASK and LAK it has a moment. In r²SCAN its carriers are neither clearly free nor clearly bound. In r²SCAN and LAK a band edge isn't well defined. In TASK other states lie between the host's edges, so the cell's own gap is narrower.", "TASK": 72.0}]}, {"quantity": "the gap between the cell's own filled and empty bands, at the undoped lattice, in eV", "methods_and_checks": ["Plane-wave PAW calculations in VASP 6.6.1 (our patched build) of ordered supercells with the undoped lattice, on r²SCAN's structures (with rVV10 in a layered host), with no spin–orbit coupling. Our own script unfolds their bands onto the host's. It's over the k-points that were run, and counts the dopant's own bands. It's negative where they overlap, and isn't given where the carriers are clearly free or a band is partly filled."], "members": [{"member": "Ga", "note": "In r²SCAN, TASK and LAK it has a moment. In r²SCAN, TASK and LAK a band edge isn't well defined.", "r²SCAN": 0.009, "TASK": 0.684, "LAK": 0.361}, {"member": "In", "note": "In r²SCAN, TASK and LAK it has a moment. In r²SCAN its carriers are neither clearly free nor clearly bound. In r²SCAN and LAK a band edge isn't well defined. In TASK other states lie between the host's edges, so the cell's own gap is narrower.", "r²SCAN": -0.018, "TASK": 0.71, "LAK": 0.358}], "agreement": {"margin": 0.01, "all methods": {"on_each_member's_sign": {"agree": 0, "disagree": 1, "too_close_to_tell": 1}, "on_each_pair's_order": {"agree": 0, "disagree": 1}}, "TASK against r²SCAN": {"on_each_member's_sign": {"agree": 0, "disagree": 1, "too_close_to_tell": 1}, "on_each_pair's_order": {"agree": 0, "disagree": 1}, "mean_difference": 0.702, "mean_absolute_difference_as_percent_of_the_mean_size": 5196.3, "mean_absolute_difference_in_changes_between_members_as_percent_of_their_mean_size": 196.3}, "LAK against r²SCAN": {"on_each_member's_sign": {"agree": 0, "disagree": 1, "too_close_to_tell": 1}, "on_each_pair's_order": {"agree": 0, "disagree": 0, "too_close_to_tell": 1}, "mean_difference": 0.364, "mean_absolute_difference_as_percent_of_the_mean_size": 2696.3, "mean_absolute_difference_in_changes_between_members_as_percent_of_their_mean_size": 88.9}}}]}